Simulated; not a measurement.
{"formula": "Cs2MgSiS4", "space_group": "Fddd", "property": "spin–orbit splittings at the band edges", "method": {"name": "r²SCAN with spin–orbit coupling", "program": "dft", "known_error": "In our tests on 11 semiconductors with no atom heavier than tellurium, r²SCAN's split-off energies were typically 5% under the measured ones (in Carrier and Wei, arXiv:cond-mat/0403409), while its gaps are usually too narrow, and its spin splittings have had only one test against measurement (Sakano et al., arXiv:1205.3005)."}, "notes": ["The bands, and so the gap, were made self-consistent with spin–orbit coupling, with no atom moved.", "The crystal has an inversion, which with time reversal keeps every level twofold, so no band's spins are split.", "The remaining notes are on the crystal's structure and ground state.", "The gap in r²SCAN+rVV10 is typically 20 to 30% too narrow, by our tests."], "values": {"r²SCAN_gap_without_the_coupling_eV": 3.84, "r²SCAN_gap_with_the_coupling_eV": 3.85, "valence_top_at": "Γ", "conduction_bottom_at": "Γ", "valence_spin_splitting_meV": 0, "valence_spin_splitting_coefficient_α_eV_Å": 0, "conduction_spin_splitting_meV": 0, "conduction_spin_splitting_coefficient_α_eV_Å": 0}, "structure": {"origin_choice": 2, "cell": {"a": 5.876, "b": 13.541, "c": 24.576}, "sites": [["Cs", "16g", 0.125, 0.125, 0.3011], ["Mg", "8a", 0.125, 0.125, 0.125], ["Si", "8b", 0.125, 0.125, 0.625], ["S", "32h", 0.0903, 0.2843, 0.8256]], "relaxed_in": "r²SCAN+rVV10", "starting_structure": "a calculated one from the Alexandria database"}, "ground_state": {"method": "r²SCAN+rVV10", "program": "dft", "energy_above_hull_meV_per_atom": 27, "magnetic_order": "none"}, "notes_on_the_results": {"notes": ["Without the coupling, neither edge is a threefold level that lies clear of the other bands, so no split-off energy is given."]}, "run_times": {"this_property": ["r²SCAN single point, 2 runs (16 atoms): 13 s (20 k-points) and 20 s (80 k-points) on 4 vCPUs (Intel Xeon).", "r²SCAN single point with band energies (16 atoms, 20 k-points, bands at 63 k-points): 11 s on 16 vCPUs (Intel Xeon).", "r²SCAN single point with band energies (16 atoms, 20 k-points, bands at 5 k-points): 16 s on 4 vCPUs (Intel Xeon).", "r²SCAN+SOC single point with band energies (16 atoms, 20 k-points, with a search for the band edges over many further k-points): 31 s on 16 vCPUs (Intel Xeon).", "Together these used 14 vCPU-minutes."]}}